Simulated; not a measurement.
{"formula": "Pd3CuTe", "space_group": "P2_1/m", "property": "relaxed structure and formation energy", "method": {"name": "r²SCAN", "program": "dft", "known_error": "On compounds other than oxides and halides in our tests, it missed measured formation enthalpies by 0.06 eV per atom and volumes by 1.6% on average. Its competing phases and elements may have used any of our builds. Put on one zero, their energies agreed within 0.13 meV per atom in nine of ten, but about one magnetic run in fifty ended in another state."}, "notes": ["A learned potential took the relaxation's first steps, and DFT finished it. No distortion of lower symmetry was looked for, except any that an order of spins or orbitals brings, so the crystal may be unstable against one.", "The values with spin–orbit coupling rest on a further run, with no atom moved. All the others leave it out.", "The hull is built from a list of measured and predicted phases of these elements, in the same method. Most of those were relaxed by a learned potential and then loosely by DFT, which in a few left the potential's cell as it was.", "In our tests the cohesive energies of 22 transition metals missed by 0.4 eV per atom on average, and a compound carries its elements' errors in proportion.", "The states at the Fermi level are averaged over about 0.1 eV.", "A label such as Pd1 counts that element's sites, in the structure's order.", "The formation energy is relative to fcc Pd (ferromagnetic in r²SCAN, unlike the real metal; the moments lower that metal by about 10 meV per Pd atom), fcc Cu and trigonal Te.", "Our list of phases has no other structure of this formula, so none was compared."], "structure": {"cell": {"a": 5.207, "b": 4.389, "c": 7.399, "beta": 110.1}, "sites": [["Pd", "2e", 0.1628, 0.25, 0.4848], ["Pd", "2e", 0.3161, 0.25, 0.9125], ["Pd", "2e", 0.7354, 0.25, 0.7282], ["Cu", "2e", 0.9723, 0.25, 0.0986], ["Te", "2e", 0.606, 0.25, 0.2969]], "relaxed_in": "r²SCAN", "before_relaxation": {"source": "a calculated one from the Alexandria database", "space_group": "P2_1/m", "cell": {"a": 5.134, "b": 4.501, "c": 7.472, "beta": 109.56}, "sites": [["Pd", "2e", 0.164, 0.25, 0.4895], ["Pd", "2e", 0.329, 0.25, 0.9128], ["Pd", "2e", 0.7486, 0.25, 0.7241], ["Cu", "2e", 0.9651, 0.25, 0.0965], ["Te", "2e", 0.596, 0.25, 0.2994]]}}, "values": {"formation_energy_eV_per_atom": -0.177, "energy_above_hull_meV_per_atom": 79, "cohesive_energy_eV_per_atom": 3.87, "band_gap_eV": 0.0, "states_at_fermi_level_per_eV_per_atom": 0.44, "unenhanced_sommerfeld_coefficient_mJ_per_K2_per_mol_of_atoms": 1.04, "density_g_per_cm3": 10.67, "volume_Å3_per_atom": 15.88, "magnetic_order": "none", "formation_energy_with_spin_orbit_eV_per_atom": -0.167, "band_gap_with_spin_orbit_eV": 0.0, "states_at_fermi_level_with_spin_orbit_per_eV_per_atom": 0.44, "dimensions_of_bonding": 3, "is_polar": false, "nearest_neighbours_Å": {"Pd–Cu": 2.59, "Pd–Te": 2.72}, "neighbours": {"Pd1": "1 Cu at 2.68 Å, 4 Te (3 at 2.75 and 1 at 3.08 Å) and 7 Pd at 2.83 to 3.31 Å", "Pd2": "4 Cu (1 at 2.61, 2 at 2.64 and 1 at 3.22 Å), 3 Te (1 at 2.72 and 2 at 2.79 Å) and 5 Pd at 2.86 to 2.99 Å", "Pd3": "3 Cu (1 at 2.59 and 2 at 2.73 Å), 3 Te (2 at 2.79 and 1 at 3.03 Å) and 6 Pd (5 at 2.86 to 2.94 and 1 at 3.31 Å)", "Cu": "8 Pd (7 at 2.59 to 2.73 and 1 at 3.22 Å), 2 Cu at 2.71 Å and 2 Te at 2.78 and 3.12 Å", "Te": "10 Pd at 2.72 to 3.08 Å and 2 Cu at 2.78 and 3.12 Å [TePd₁₀Cu₂ anticuboctahedron]"}, "lowest_mixture_of_other_formulas": [{"formula": "Pd3Te2", "space_group": "R32", "share_of_atoms": 0.429, "formation_energy_eV_per_atom": -0.398, "structure_is_from": "OQMD"}, {"formula": "PdCu", "space_group": "Pm-3m", "share_of_atoms": 0.4, "formation_energy_eV_per_atom": -0.124, "structure_is_from": "the Materials Project"}, {"formula": "Pd5Te", "space_group": "C2/m", "share_of_atoms": 0.171, "formation_energy_eV_per_atom": -0.208, "structure_is_by_analogy": true}], "energy_above_that_mixture_meV_per_atom": 79}, "notes_on_the_results": {"notes": ["Through its 4 Te, Pd1 shares a face with 1 Pd, edges with 7 Pd, and corners with 19 Pd (Pd–Te–Pd 70 to 147°). Through its 3 Te, Pd2 shares edges with 4 Pd, and corners with 19 Pd (Pd–Te–Pd 80 to 161°). Through its 3 Te, Pd3 shares a face with 1 Pd, edges with 5 Pd, and corners with 14 Pd (Pd–Te–Pd 70 to 161°). That count leaves out Cu.", "No lower state came from starting with parallel spins."]}, "run_times": {"relaxation_and_ground_state": ["The learned potential PET-MAD, first guess at the structure, which DFT may not use (10 atoms): 17 s on 4 vCPUs (AMD EPYC).", "r²SCAN single point, 2 runs (10 atoms): 9 s (210 k-points, light settings) and 19 s (60 k-points, spin-polarised) on 4 vCPUs.", "r²SCAN single point, 3 runs (10 atoms): from 7 s (210 k-points, spin-polarised, light settings) to 10 s (560 k-points) on 16 vCPUs (AMD EPYC), summing to 25 s.", "r²SCAN relaxation (10 atoms, 240 k-points, 9 steps): 17 s on 16 vCPUs (AMD EPYC).", "r²SCAN single point with band energies (10 atoms, 270 k-points, bands at 416 k-points): 33 s on 16 vCPUs (Intel Xeon).", "r²SCAN single point with density of states (10 atoms, 147 k-points, 1,176-point k-mesh for the density of states): 24 s on 16 vCPUs (Intel Xeon).", "r²SCAN+SOC single point with density of states (10 atoms, 147 k-points, 1,176-point k-mesh for the density of states): 41 s on 16 vCPUs (AMD EPYC).", "Together these used 40 vCPU-minutes."]}}